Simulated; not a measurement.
{"material": "amorphous ZrO₂", "defect": "Se in place of O", "method": "These results are calculated by density functional theory, in the hybrid HSE06 unless a key names another functional. The film is modelled by 6 periodic cells, with no surface, which were chosen from 12 for a low energy and a wide gap. First the learned potential PET-MAD-S 1.6 quenched them from the melt at about 70 K/ps, with springs to keep hot anions from pairing. r²SCAN then aged each by keeping whichever of over 100 local disturbances lowered it, and r²SCAN+rVV10 relaxed it to zero stress. Plain r²SCAN then relaxed its atoms once more. Each site is a random O atom of a cell. The film only relaxes about the defect, and isn't melted or annealed with it, so an impurity that was there during growth may be bonded otherwise. Our plane-wave PAW DFT code relaxed each charge at fixed volume and spin, first in r²SCAN (500 eV) from distorted starts and from the neighbouring charges' structures, and then in HSE06 (450 eV) from the best of those, at Γ. Spin–orbit coupling and zero-point motion are left out. Charged cells have Kumagai and Oba's correction, and vertical levels that of Gake et al., both in our own code, with the film's dielectric constants from perturbation theory in r²SCAN, at Γ in one to three of its cells.", "known_error": "In our tests, mostly on vacancies, H and main-group guests in oxides and nitrides, a site's thermodynamic level in HSE06 moved by 0.05 eV in VASP at the same structures (root mean square), by 0.2 in a cell four times as large, and by 0.2 with 60% more starts, which moved a mean of six sites by 0.1. Most hardly moved, and a few by 1 eV or more. Those starts moved HSE06's vertical levels by 0.4 eV, and formation energies in both HSE06 and r²SCAN by 0.2, apart from two sites in Si₃N₄. Where we compared them, HSE06's gaps of such cells lay from about 1.5 eV under measured ones (SiO₂ and AlN) to about 1 over (Nb₂O₅), so whether a level near an edge is in a real film's gap isn't settled.", "check_against_measurements": "In HSE06, eleven vertical levels in amorphous oxides were 0.9 eV from measured absorption, photoemission and detrapping energies (root mean square), which misses our bar of 0.6, though an absorption also has the attraction that these leave out. The error in a change was 1.2 eV, against 2.1 for predicting none. HSE06's thermodynamic levels in two silicate glasses failed against redox potentials in melts: under 80% of pairs were in order, and changes were worse than predicting none. A melt compensates each charge and these cells don't, and the errors follow the defect's charge, by about 1 eV for each unit.", "definitions": "A level is the Fermi level at which two relaxed charges are equal in energy, whatever barrier lies between them. A vertical level keeps the atoms of its first charge, and has no attraction between electron and hole. Each method's edges are its own highest filled and lowest empty levels of the same cell with nothing added. They can be tail states, and they and the film's own traps can lie on the miscoordinated atoms that a fast quench leaves. U is the level at which a charge gains an electron less that at which it loses one. It is given only at sites where every carrier is on or beside the defect, so its mean needn't be the difference of the mean levels. A carrier counts as spread if under about half of it lies in a sphere of 15 atoms' volume. So small a cell can't hold a shallow, hydrogen-like state. A state with no unpaired electron is spin-restricted. Each method has its own state of each charge, which is the lowest that it found, except that one with a spread carrier has to be 0.7 eV lower to count, and one with a carrier trapped elsewhere 0.5 eV. Charges that weren't tried can be lower, as the film itself can trap further carriers. A bond is any contact within 0.45 Å of the covalent radii's sum that no third atom bridges at over 80°. Formation energies have the Fermi level at the method's own valence edge, and exchange atoms with trigonal Se and O₂ molecules. They leave out what the glass itself gained, where undoing the defect shows a gain. An atom's spin or share is that in its Voronoi cell.", "charges_tried": ["+2", "+1", "0", "−1"], "site": "3 of 6", "place_angstrom": [6.97, 3.86, 3.37], "bonds_of_the_O_that_was_there_in_r2scan": "Zr at 2.03, Zr at 2.09, Zr at 2.23 Å", "the_host_cells_atoms_by_number_of_bonds_in_r2scan": {"O": {"2": 2, "3": 44, "4": 26}, "Zr": {"5": 1, "6": 14, "7": 17, "8": 4}}, "structure_before_relaxing_made_from_the_r2scan_host": {"lattice_angstrom": [[10.934, -0.122, 0.162], [-0.114, 11.28, 0.072], [0.161, 0.07, 10.862]], "positions_angstrom": {"O1": [3.13, 9.31, 3.2], "O2": [2.6, 5.38, 9.8], "O3": [5.47, 4.79, 5.38], "O4": [10.8, 6.61, 10.31], "O5": [4.55, 7.03, 3.26], "O6": [2.62, 10.76, 8.12], "O7": [4.6, 0.75, 9.43], "O8": [3.43, 4.46, 2.07], "O9": [6.38, 7.21, 7.99], "O10": [10.29, 1.44, 11.53], "O11": [7.09, 6.42, 3.68], "O12": [6.81, 1.28, 4.74], "O13": [9.45, -0.11, 6.65], "O14": [0.7, 9.49, 3.93], "O15": [7.52, 9.7, 7.96], "O16": [8.4, 7.69, 9.93], "O17": [2.09, 2.19, 8.44], "O18": [2.09, 0.56, 2.9], "O19": [9.95, 2.79, 7.47], "O20": [8.09, 10.7, 4.19], "O21": [4.83, 9.09, 8.9], "O22": [7.8, 10.85, 10.19], "O23": [1.36, 7.56, 6.01], "O24": [4.35, 2.72, 0.36], "O25": [3.5, 4.63, 7.32], "O26": [9.49, 7.07, 3.08], "O27": [10.01, 9.75, 10.71], "O28": [7.24, 2.45, 10.12], "O29": [2.85, 8.97, 0.73], "O30": [9.56, 6.37, 6.43], "O31": [8.59, 5.69, 1.14], "O32": [11.3, 3.45, 9.98], "O33": [6.01, 9.33, 2.89], "O34": [0.92, 5.54, 1.14], "O35": [10.4, 11.09, 2.65], "O36": [4.42, 11.37, 4.52], "O37": [10.81, 5.21, 4.39], "O38": [1.76, 3.09, 3.58], "O39": [4.76, 0.81, 1.92], "O40": [8.69, 3.93, 5.16], "O41": [4.44, 7.04, 6.27], "O42": [0.84, 10.7, 6.16], "O43": [-0.87, 3.77, 2.12], "O44": [10.79, 1.36, 4.8], "O45": [3.03, 5.32, 4.55], "O46": [4.48, 3.01, 3.83], "O47": [7.43, 1.69, 7.17], "O48": [7.08, 4.29, 7.31], "O49": [3.61, 6.7, 0.73], "O50": [1.58, 7.08, 3.39], "O51": [0.49, 8.33, 1.2], "O52": [8.52, -2.15, 1.88], "O53": [2.6, 1.38, 5.91], "O54": [9.32, 8.7, 5.12], "O55": [7.27, 0.68, 1.59], "O56": [3.28, 9.25, 5.98], "O57": [-0.09, 0.63, 8.6], "O58": [2.0, -0.06, 10.96], "O59": [5.85, 5.12, 1.22], "O60": [8.75, 4.98, 9.45], "O61": [4.89, 2.57, 6.55], "O62": [2.16, 8.43, 9.18], "O63": [5.61, 5.13, 9.49], "O64": [1.75, 2.48, 11.95], "O65": [5.15, 10.12, 0.27], "O66": [11.18, 5.35, 8.0], "O67": [6.61, 9.12, 5.47], "O68": [5.36, 10.92, 7.0], "O69": [6.27, 7.72, 11.27], "O70": [10.48, 8.63, 8.12], "O71": [1.26, 3.57, 6.27], "Zr72": [6.75, 3.14, 5.47], "Zr73": [9.7, 6.71, 8.46], "Zr74": [10.09, 10.6, 4.74], "Zr75": [8.11, 3.04, 8.47], "Zr76": [9.52, 7.8, 0.93], "Zr77": [0.22, 1.96, 2.57], "Zr78": [1.01, 1.56, 10.16], "Zr79": [1.61, 5.07, 3.0], "Zr80": [6.15, 0.06, 3.25], "Zr81": [8.96, -0.27, 1.03], "Zr82": [0.53, 1.47, 6.7], "Zr83": [10.26, 4.59, 0.39], "Zr84": [1.49, 9.95, 1.99], "Zr85": [1.77, 4.26, 8.33], "Zr86": [3.31, 3.48, 5.48], "Zr87": [4.24, 4.82, 10.97], "Zr88": [5.41, 5.53, 7.36], "Zr89": [6.99, 5.89, -0.26], "Zr90": [7.69, 8.39, 3.82], "Zr91": [8.64, 5.02, 3.35], "Zr92": [4.13, 0.97, 7.46], "Zr93": [3.44, 10.21, 9.93], "Zr94": [5.26, 5.06, 3.3], "Zr95": [5.36, 8.72, 6.94], "Zr96": [4.59, 8.38, 1.72], "Zr97": [3.38, 2.28, 2.22], "Zr98": [1.96, 7.23, 10.82], "Zr99": [10.34, 4.45, 6.24], "Zr100": [7.32, 11.15, 6.26], "Zr101": [2.62, 10.86, 4.73], "Zr102": [10.79, 7.36, 4.73], "Zr103": [9.37, 10.25, 8.75], "Zr104": [3.12, 7.51, 4.69], "Zr105": [1.57, 9.12, 7.35], "Zr106": [6.62, 9.15, 9.83], "Zr107": [5.93, 1.19, 10.98], "Se108": [6.97, 3.86, 3.37]}}, "gap_in_hse06_ev": 5.15, "gap_in_r2scan_ev": 3.99, "levels": [{"charges": "+2/+1", "above_valence_edge_in_hse06_ev": 2.83, "below_conduction_edge_in_hse06_ev": 2.32, "above_valence_edge_in_r2scan_ev": 1.97}, {"charges": "+1/0", "above_valence_edge_in_hse06_ev": 2.31, "below_conduction_edge_in_hse06_ev": 2.84, "above_valence_edge_in_r2scan_ev": 1.57}, {"charges": "0/−1", "above_valence_edge_in_hse06_ev": 4.51, "below_conduction_edge_in_hse06_ev": 0.64, "above_valence_edge_in_r2scan_ev": 3.72, "notes_on_hse06": ["Here a carrier lies mainly on the film's atoms beyond the defect's first neighbours at charge −1, in a trap that the film has anyway or that the defect made."]}, {"charges": "+2/0", "above_valence_edge_in_hse06_ev": 2.57, "below_conduction_edge_in_hse06_ev": 2.58, "above_valence_edge_in_r2scan_ev": 1.77}], "vertical_levels": [{"from_charge": "+2", "to_charge": "+1", "above_valence_edge_in_hse06_ev": 4.76, "below_conduction_edge_in_hse06_ev": 0.38}, {"from_charge": "+1", "to_charge": "+2", "above_valence_edge_in_hse06_ev": 0.69, "below_conduction_edge_in_hse06_ev": 4.46}, {"from_charge": "+1", "to_charge": "0", "above_valence_edge_in_hse06_ev": 3.57, "below_conduction_edge_in_hse06_ev": 1.57}, {"from_charge": "0", "to_charge": "+1", "above_valence_edge_in_hse06_ev": 1.18, "below_conduction_edge_in_hse06_ev": 3.96}], "u_by_charge_in_hse06_ev": {"+1": -0.52}, "states_in_hse06": [{"charge": "+2", "unpaired_electrons": 0, "carriers": "on or beside the defect", "lowest_of_the_charges_tried_at_fermi_levels": "below 2.57 eV", "formation_energy_in_r2scan_ev": 0.05, "correction_included_in_hse06_ev": 0.61, "bonds_of_the_added_Se": "O at 1.87, Zr at 2.78, Zr at 3.30 Å", "new_bonds_between_anions": ["O59–Se108 at 1.87 Å"], "unpaired_electrons_tried_in_either_method": [0, 2], "starts": {"HSE06": 1, "r²SCAN": 16}, "largest_force_ev_per_angstrom": 0.012, "relaxed_positions_of_atoms_that_moved_over_0.15_angstrom": {"O3": [5.63, 4.78, 5.39], "O31": [8.68, 5.82, 1.09], "O40": [8.51, 3.97, 4.97], "O43": [-0.73, 3.85, 2.11], "O59": [5.98, 5.04, 1.34], "Zr72": [6.71, 3.02, 5.69], "Zr91": [8.77, 5.18, 3.3], "Zr94": [5.09, 5.16, 3.46], "Se108": [6.9, 3.57, 2.02]}}, {"charge": "+1", "unpaired_electrons": 1, "carriers": "on or beside the defect", "formation_energy_in_r2scan_ev": 2.02, "correction_included_in_hse06_ev": 0.24, "bonds_of_the_added_Se": "Zr at 2.67, Zr at 2.83, Zr at 3.27 Å", "atoms_with_most_spin": [{"atom": "Se108", "spin": 0.68}, {"atom": "O59", "spin": 0.18, "from_the_added_atom_angstrom": 2.5, "bonds": "Zr at 2.04, Zr at 2.17, Zr at 2.21 Å"}], "unpaired_electrons_tried_in_either_method": [1], "starts": {"HSE06": 1, "r²SCAN": 14}, "largest_force_ev_per_angstrom": 0.023, "relaxed_positions_of_atoms_that_moved_over_0.15_angstrom": {"O40": [8.55, 3.98, 5.06], "O43": [-0.6, 3.88, 2.16], "O55": [7.24, 0.5, 1.55], "Zr72": [6.71, 3.04, 5.65], "Zr91": [8.77, 5.18, 3.36], "Zr94": [5.11, 5.12, 3.38], "Se108": [7.08, 3.33, 2.41]}}, {"charge": "0", "unpaired_electrons": 0, "lowest_of_the_charges_tried_at_fermi_levels": "above 2.57 eV and below 4.51 eV", "formation_energy_in_r2scan_ev": 3.6, "bonds_of_the_added_Se": "Zr at 2.60, Zr at 2.74, Zr at 2.86, Zr at 3.31 Å", "unpaired_electrons_tried_in_either_method": [0], "starts": {"HSE06": 1, "r²SCAN": 10}, "largest_force_ev_per_angstrom": 0.012, "relaxed_positions_of_atoms_that_moved_over_0.15_angstrom": {"O12": [6.7, 1.16, 4.9], "O43": [-0.6, 3.89, 2.16], "O55": [7.22, 0.49, 1.52], "Zr72": [6.74, 3.03, 5.58], "Zr91": [8.74, 5.12, 3.39], "Se108": [7.09, 3.22, 2.76]}}, {"charge": "−1", "unpaired_electrons": 1, "carriers": "some trapped elsewhere in the film", "lowest_of_the_charges_tried_at_fermi_levels": "above 4.51 eV", "formation_energy_in_r2scan_ev": 7.31, "correction_included_in_hse06_ev": -0.09, "bonds_of_the_added_Se": "Zr at 2.61, Zr at 2.76, Zr at 2.85, Zr at 3.30 Å", "atoms_with_most_spin": [{"atom": "Zr99", "spin": 0.32, "from_the_added_atom_angstrom": 4.9, "bonds": "O at 2.08, O at 2.10, O at 2.10, O at 2.12, O at 2.13, O at 2.17 Å"}, {"atom": "Zr73", "spin": 0.26, "from_the_added_atom_angstrom": 6.6, "bonds": "O at 2.04, O at 2.08, O at 2.18, O at 2.19, O at 2.23, O at 2.24 Å"}], "other_minima": [{"uncorrected_energy_over_this_in_hse06_ev": 0.33, "unpaired_electrons": 1}], "unpaired_electrons_tried_in_either_method": [1], "starts": {"HSE06": 3, "r²SCAN": 10}, "largest_force_ev_per_angstrom": 0.027, "relaxed_positions_of_atoms_that_moved_over_0.15_angstrom": {"O12": [6.67, 1.17, 4.9], "O30": [9.68, 6.5, 6.38], "O40": [8.57, 4.06, 5.22], "O43": [-0.61, 3.87, 2.16], "O48": [6.98, 4.24, 7.41], "O55": [7.23, 0.5, 1.5], "O59": [5.76, 5.26, 1.27], "O60": [8.74, 4.92, 9.64], "Zr72": [6.73, 3.05, 5.6], "Zr91": [8.74, 5.15, 3.43], "Se108": [7.1, 3.23, 2.78]}}]}